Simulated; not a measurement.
{"formula": "Sr5Si4", "space_group": "C2/m", "property": "orbital make-up of the electronic states", "method": {"name": "r²SCAN, with Löwdin's projections of the states", "program": "our DFT code", "known_error": "In our tests on 61 crystals, our DFT code and VASP agreed within 0.05 eV on a centre and 1 point on a share nine times in ten, but another choice of orbitals often changes a share by 10 to 60% of itself, and typically moves a centre by 0.1 eV, or by 0.3 for an early metal's d and 0.7 for a metal's p."}, "notes": ["Our DFT code projects the states on free atoms' orbitals, made orthogonal by Löwdin's method, and our own script averages over energy, so counts and shares are approximate.", "A shell's centre is the mean energy of the middle 80% of its filled states, over all its element's atoms, and its marks are the means around their 10% and 90% points. Its count includes its share of the bonds, so a formally empty shell has one too.", "Energies are from the Fermi level, and states are counted down to −17 eV. A shell may have gaps between its marks, so its centre is a mean and needn't be a level. Weight in a distant band can pull a mark far out, and the centre too.", "Densities of states are of both spins, and are converged to about 5%, except beside narrow peaks and in dips. Those at the Fermi level are averaged over about 0.1 eV, so beside a steep edge they take in its tail.", "The rest of the states lies in shells that aren't named, such as most elements' outer s, or in no orbital, as between the atoms. Most metals' empty p shells aren't projected on, so their neighbours' counts and shares take in part of that weight.", "The empty d shell of Sr is projected on for the shares, and not for the counts.", "The d shell of Sr is wide enough to take in part of the neighbours' states, so its weight at the Fermi level can be too high."], "structure": {"cell": {"a": 11.3, "b": 4.848, "c": 10.438, "beta": 111.82}, "sites": [["Sr", "2a", 0, 0, 0], ["Sr", "4i", 0.1045, 0, 0.399], ["Sr", "4i", 0.2411, 0, 0.8213], ["Si", "4i", 0.4017, 0, 0.3921], ["Si", "4i", 0.4531, 0, 0.1816]], "relaxed_in": "r²SCAN", "starting_structure": "a calculated one from the Alexandria database"}, "values": {"filled_shells": {"Si 3p": {"electrons_per_atom": 3.8, "centre_eV": -2.18, "lower_mark_eV": -4.9, "upper_mark_eV": -0.9}}, "states_at_the_fermi_level_per_eV_per_atom": 0.32, "mean_states_per_eV_per_atom_in_ranges_from_the_fermi_level": {"−1.5 to 0 eV": 0.45, "−0.3 to 0 eV": 0.19, "0 to 0.3 eV": 0.49, "0 to 1.5 eV": 0.66}, "shares_at_the_fermi_level_percent": {"Sr 4d": 64, "Si 3p": 20, "the rest": 16}, "states_at_the_fermi_level_per_eV_per_atom_of_its_element": {"Sr 4d": 0.37, "Si 3p": 0.15}}, "ground_state": {"method": "r²SCAN", "program": "our DFT code", "energy_above_hull_meV_per_atom": 33, "magnetic_order": "none"}, "notes_on_the_results": {"notes": ["Within 1.5 eV of the Fermi level the density of states, per eV and atom and averaged over about 0.1 eV, is highest (0.96) at +1.25 eV. Within 1.5 eV of the Fermi level it is lowest (0.14) at −0.50 eV."]}, "run_times": {"this_property": ["Our DFT code, r²SCAN single point with density of states, 2 runs (9 atoms, 8×8×8 k-mesh, 16×16×16 k-mesh for the density of states): 78 to 85 s each on 16 vCPUs (AMD EPYC).", "Of these, the runs added for the analysis of the shells (methods run: r²SCAN) used 23 vCPU-minutes.", "Of these, the runs added for the analysis of the Fermi level (methods run: r²SCAN) used 21 vCPU-minutes.", "A calculation may also rest on runs that weren't added for it."]}}